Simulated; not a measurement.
{"formula": "TaV2Al", "space_group": "P4/mmm", "property": "plasma frequency and Fermi velocity", "method": {"name": "r²SCAN", "program": "The DFT code and BoltzTraP2 26.3.1", "known_error": "In our tests on 28 metals, its plasma frequencies missed the measured ones by 13% in the median and were mostly too high, most of all in the magnets Fe and FeSn, at 1.7 and 2.6 times the measured."}, "notes": ["BoltzTraP2 interpolated the bands from 165 irreducible k-points. The sums over the Fermi surface are at 300 K, without spin–orbit coupling. The plasma frequency is Drude's, unscreened. All electrons are taken to have one mean free path λ, which isn't calculated. Correlations that make electrons heavier are left out.", "These are the figures of the magnetic order that is given, and can change much with that order.", "The remaining notes are on the crystal's structure and ground state.", "r²SCAN can give a metal moments that are too large, or that the real one lacks, and can choose the wrong order.", "r²SCAN's large moments on V made several metals' volumes over 5% too large in our tests."], "structure": {"cell": {"a": 4.351, "c": 3.27}, "sites": [["Ta", "1a", 0, 0, 0], ["V", "2e", 0, 0.5, 0.5], ["Al", "1c", 0.5, 0.5, 0]], "relaxed_in": "r²SCAN", "starting_structure": "a calculated one from the Alexandria database"}, "values": {"plasma_frequency_eV": 2.5, "rms_fermi_velocity_1e5_m_per_s": 3.9, "resistivity_times_mean_free_path_1e-16_ohm_m2": 32.3, "lowest_plasma_frequency_eV": 2.3, "highest_plasma_frequency_eV": 2.87, "resistivity_times_mean_free_path_along_best_axis_1e-16_ohm_m2": 26.0, "resistivity_times_mean_free_path_along_worst_axis_1e-16_ohm_m2": 36.9}, "ground_state": {"method": "r²SCAN", "program": "dft", "energy_above_hull_meV_per_atom": 69, "magnetic_order": "antiferromagnetic"}, "notes_on_the_results": {"notes": ["The plasma frequency is 2.30 eV in the ab plane and 2.87 along c, with a root mean square of 2.50. On their own k-mesh, these sums have 0.24 states per eV and atom at the Fermi level.", "The resistivity times λ is 36.9 × 10⁻¹⁶ Ω m² in the ab plane and 26.0 along c, with a harmonic mean of 32.3.", "The remaining notes are on the crystal's structure and ground state.", "The crystal lies 69 meV per atom above another structure of this formula, one built by analogy with a form of Mn₂TaAl, in space group Fm-3m."]}, "run_times": {"this_property": ["r²SCAN single point with band energies, 3 runs (8 atoms, 720 k-points, spin-polarised): from 11 s (bands at 72 k-points) to 16 s (bands at 320 k-points) on 16 vCPUs (AMD EPYC), summing to 39 s.", "BoltzTraP2, band interpolation and Boltzmann transport, 2 runs (8 atoms, 10 bands): 4 s (72 irreducible k-points) and 6 s (165 irreducible k-points) on 4 vCPUs (AMD EPYC).", "Together these used 11 vCPU-minutes."]}}